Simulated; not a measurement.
{"formula": "Sc2Ni8P", "space_group": "Amm2", "property": "orbital make-up of the electronic states", "method": {"name": "r²SCAN, with Löwdin's projections of the states", "program": "our DFT code", "known_error": "In our tests on 61 crystals, our DFT code and VASP agreed within 0.05 eV on a centre and 1 point on a share nine times in ten, but another choice of orbitals often changes a share by 10 to 60% of itself, and typically moves a centre by 0.1 eV, or by 0.3 for an early metal's d and 0.7 for a metal's p."}, "notes": ["Our DFT code projects the states on free atoms' orbitals, made orthogonal by Löwdin's method, and our own script averages over energy, so counts and shares are approximate.", "A shell's centre is the mean energy of the middle 80% of its filled states, over all its element's atoms, and its marks are the means around their 10% and 90% points. Its count includes its share of the bonds, so a formally empty shell has one too.", "Energies are from the Fermi level, and states are counted down to −12 eV, or −17 for Sc 3d and P 3p. A shell may have gaps between its marks, so its centre is a mean and needn't be a level. Weight in a distant band can pull a mark far out, and the centre too.", "Densities of states are of both spins, and are converged to about 5%, except beside narrow peaks and in dips. Those at the Fermi level are averaged over about 0.1 eV, so beside a steep edge they take in its tail.", "The rest of the states lies in shells that aren't named, such as most elements' outer s, or in no orbital, as between the atoms. Most metals' empty p shells aren't projected on, so their neighbours' counts and shares take in part of that weight.", "The d shell of Sc is wide enough to take in part of the neighbours' states, so its weight in the filled states and at the Fermi level can be too high."], "caution": "The crystal's structure or ground state is in some doubt; see the notes after the results.", "structure": {"cell": {"a": 3.812, "b": 15.434, "c": 4.752}, "sites": [["Sc", "4d", 0, 0.1208, 0], ["Ni", "2a", 0, 0, 0.4984], ["Ni", "2b", 0.5, 0, 0.8198], ["Ni", "4d", 0, 0.2059, 0.5046], ["Ni", "4e", 0.5, 0.1156, 0.4984], ["Ni", "4e", 0.5, 0.2474, 0.761], ["P", "2b", 0.5, 0, 0.2532]], "relaxed_in": "r²SCAN", "starting_structure": "a calculated one, made by putting other elements into a structure from the Materials Project or the Crystallography Open Database and relaxing it with the learned potential PET-OMat"}, "values": {"filled_shells": {"Sc 3d": {"electrons_per_atom": 1.9, "centre_eV": -2.48, "lower_mark_eV": -5.2, "upper_mark_eV": -0.6}, "Ni 3d": {"electrons_per_atom": 8.9, "centre_eV": -2.14, "lower_mark_eV": -3.8, "upper_mark_eV": -0.7}, "P 3p": {"electrons_per_atom": 3.9, "centre_eV": -5.32, "lower_mark_eV": -6.9, "upper_mark_eV": -1.8}}, "states_at_the_fermi_level_per_eV_per_atom": 0.69, "mean_states_per_eV_per_atom_in_ranges_from_the_fermi_level": {"−1.5 to 0 eV": 1.67, "−0.3 to 0 eV": 0.76, "0 to 0.3 eV": 0.68, "0 to 1.5 eV": 0.62}, "shares_at_the_fermi_level_percent": {"Ni 3d": 73, "Sc 3d": 10, "P 3p": 4, "the rest": 13}, "states_at_the_fermi_level_per_eV_per_atom_of_its_element": {"Sc 3d": 0.37, "Ni 3d": 0.7, "P 3p": 0.32}}, "ground_state": {"method": "r²SCAN", "program": "our DFT code", "energy_above_hull_meV_per_atom": 36, "magnetic_order": "ferromagnetic", "kind_of_order_is_decided_in_this_method": false}, "notes_on_the_results": {"notes": ["Within 1.5 eV of the Fermi level the density of states, per eV and atom and averaged over about 0.1 eV, is highest (2.59) at −1.20 eV. Within 1.5 eV of the Fermi level it is lowest (0.50) at +1.05 eV.", "The remaining notes are on the crystal's structure and ground state.", "The magnetic order is undecided, since the lowest states are too close to rank with confidence. DFT often gives a metal weak moments that the real one lacks, so this one's may not be real."]}, "run_times": {"this_property": ["Our DFT code, r²SCAN single point with density of states (11 atoms, 576 k-points, 3,825-point k-mesh for the density of states, spin-polarised): 3.9 min on 16 vCPUs (AMD EPYC)."]}}